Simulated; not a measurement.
{"formula": "ScPtGe", "space_group": "P-62m", "property": "optical response and colour of a metal", "method": {"name": "r²SCAN", "program": "dft", "known_error": "In our tests on 21 metals, its reflectance near 633 nm missed the measured one by 4 percentage points in the median, but by 19 to 28 in copper, TiN and AuAl₂, and in an earlier test by 38 in VN."}, "notes": ["The spectrum is that of independent particles, without local fields or spin–orbit coupling. The free electrons' damping isn't calculated, but taken as 0.1 eV. The transitions between bands are smeared by 0.1 eV, and their lifetimes, which would smooth peaks and dips, are left out.", "A reflectance is a flat surface's at normal incidence, and the colour is that of its mirror reflection in daylight. They and ε are means over polarisations. The film is free-standing and has that mean ε, and the sunlight is AM1.5G. The sphere is far smaller than the wavelength, and a value for a range is a mean over photon energy. The dip is the lowest clear local minimum from 390 to 750 nm, and its place is only rough.", "The lowest plasmon is taken as the first energy at which ε₁ rises through zero with an ε₂ under 2, or under 5 if that zero is sharp. The strongest peak of energy loss can lie far higher. Over 8 eV ε₁ often grazes zero, so the plasmon can be many eV wide, and another zero could have counted. Its energy hasn't been tested against measurement."], "caution": "The crystal's structure or ground state is in some doubt; see the notes after the results.", "values": {"unscreened_plasma_energy_of_free_electrons_eV": 3.0, "least_unscreened_plasma_energy_over_polarisations_eV": 1.93, "polarisation_of_plasmon_and_onset": "along c", "lowest_plasmon_eV": 16.17, "interband_onset_eV": null, "reflectance_percent": {"450 nm": 52, "550 nm": 47, "633 nm": 46, "650 nm": 47}, "permittivity_at_633_nm": {"ε1": 9.4, "ε2": 16}, "dip_in_reflectance": {"wavelength_nm": 630, "reflectance_percent": 46}, "interband_ε2": {"0.5 eV": 7.7, "0.75 eV": 6.8, "1 eV": 18, "1.25 eV": 23, "1.5 eV": 26, "2 eV": 16, "3 eV": 21, "5 eV": 8.6}, "colour_CIELAB": {"L*": 75, "a*": 0, "b*": -4, "C*": 4}, "sunlight_absorbed_by_an_opaque_piece_percent": 49, "daylight_through_a_10_nm_film_percent": 23, "width_of_hyperbolic_range_eV": 0.09, "absorption_of_a_small_sphere_in_water_um2_per_um3": {"400 to 700 nm": 10, "700 to 1350 nm": 3.3}, "mean_interband_ε2_from_800_to_2500_nm": 16}, "structure": {"cell": {"a": 6.993, "c": 3.682}, "sites": [["Sc", "3f", 0.3974, 0, 0], ["Pt", "1a", 0, 0, 0], ["Pt", "2d", "1/3", "2/3", 0.5], ["Ge", "3g", 0.7349, 0, 0.5]], "relaxed_in": "r²SCAN", "starting_structure": "a calculated one from the Open Quantum Materials Database"}, "ground_state": {"method": "r²SCAN", "program": "dft", "energy_above_hull_meV_per_atom": 48, "magnetic_order": "none"}, "notes_on_the_results": {"notes": ["The free electrons' plasma energy is 3.00 eV (1.9 across c and 4.4 along c). The plasmon is given for light polarised along c, where the crystal conducts best. That polarisation's ε₁ first rises through zero at 0.70 eV, but with an ε₂ of 9.8 that is too damped to count as a plasmon. The lowest zero that is sharp, or has little loss, is the plasmon at 16.17 eV.", "Up to 8 eV, the mean ε₂ of the transitions between bands has local peaks of 30 at 1.6 eV and 23 at 2.6 eV. For light polarised along c, the ε₂ of the transitions between bands is already over 1 at 0.3 eV, the lowest energy that is looked at, so no onset is given. But it falls under 1 higher up. Counting only energies below 5 eV, it stays there longest from 0.35 eV, and that stretch ends at 0.60 eV. A clear window, in which it stays under 1 just above the plasmon, is looked for only where the plasmon lies under 5 eV.", "At 633 nm, depending on the polarisation, it reflects 46% across c and 48% along c, a contrast of 2 points.", "The absorption of a small sphere of it in water has no strong, clear peak between 0.5 and 5 eV, but rises to 51 μm² per μm³ by 5 eV. The sphere's plasmon needs ε₁ near −3.5 and a small ε₂.", "From 0.55 eV to 0.64 eV the crystal is hyperbolic: ε₁ is negative for one polarisation and positive for another, and in both larger in size than ε₂. The loss matters least at 0.61 eV, where ε is 15 + 9.8i across c and −16 + 9.5i along c. Its lower end is set by the positive ε₁, and just beyond it ε is 12 + 12i across c. Its upper end is set by the negative ε₁, and just beyond it ε is −8.1 + 9.1i along c.", "The remaining notes are on the crystal's structure and ground state.", "The crystal lies 48 meV per atom above another structure of this formula, one from the Materials Project in space group Pnma."]}, "run_times": {"this_property": ["r²SCAN single point with independent-particle optics (9 atoms, 588 k-points, 143 bands, k·p interpolation between the k-points): 2.5 min on 4 vCPUs (Intel Xeon)."]}}